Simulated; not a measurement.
{"formula": "LaFeF6", "space_group": "Fm-3m", "property": "relaxed structure and formation energy", "method": {"name": "r²SCAN+U (U = 2.5 eV on Fe)", "program": "dft", "known_error": "On oxides and halides with a U in our tests, it missed measured formation enthalpies by 0.03 eV per atom and volumes by 1% on average. Its competing phases and elements may have used any of our builds. Put on one zero, their energies agreed within 0.13 meV per atom in nine of ten, but about one magnetic run in fifty ended in another state."}, "notes": ["A learned potential took the relaxation's first steps, and DFT finished it. No distortion of lower symmetry was looked for, except any that an order of spins or orbitals brings, so the crystal may be unstable against one.", "The hull is built from a list of measured and predicted phases of these elements, in the same method. Most of those were relaxed by a learned potential and then loosely by DFT, which in a few left the potential's cell as it was.", "The energies of the metals with a U, and of O₂, F₂ and Cl₂, each have a shift that is fitted to measured formation enthalpies.", "In our tests on fluorides of Cr and Co, the method favoured the metal's higher valence by about 0.2 eV per metal atom, which bears on the energy above the hull.", "The formation energy is relative to double hcp La, Fe's fitted energy and F₂'s fitted energy.", "Our list of phases has no other structure of this formula, so none was compared.", "Its gap is called direct or indirect in the zone of the magnetic cell, which is twice as large as the crystal's primitive cell and folds its bands.", "In our tests on five chlorides and bromides, the gap in r²SCAN with a U was up to 1.5 eV too narrow. We have tested no fluoride, whose gap may be several eV too narrow.", "r²SCAN+U can choose the wrong magnetic order, or give one to a crystal that really has none."], "structure": {"cell": {"a": 8.541}, "sites": [["La", "4a", 0, 0, 0], ["Fe", "4b", 0.5, 0.5, 0.5], ["F", "24e", 0.2731, 0, 0]], "relaxed_in": "r²SCAN+U (U = 2.5 eV on Fe)", "before_relaxation": {"source": "a calculated one from the Alexandria database", "space_group": "Fm-3m", "cell": {"a": 8.58}, "sites": [["La", "4a", 0, 0, 0], ["Fe", "4b", 0.5, 0.5, 0.5], ["F", "24e", 0.2719, 0, 0]]}}, "values": {"formation_energy_eV_per_atom": -3.482, "energy_above_hull_meV_per_atom": 99, "band_gap_eV": 4.16, "gap_is_direct": true, "least_direct_gap_eV": 4.16, "density_g_per_cm3": 3.29, "volume_Å3_per_atom": 19.47, "magnetic_order": "antiferromagnetic", "kind_of_order_is_decided_in_this_method": true, "net_moment_μB_per_formula_unit": 0.0, "dimensions_of_bonding": 3, "is_polar": false, "nearest_neighbours_Å": {"Fe–F": 1.94, "La–F": 2.33}, "neighbours": {"La": "6 F at 2.33 Å [LaF₆ octahedron]", "Fe": "6 F at 1.94 Å [FeF₆ octahedron]", "F": "1 Fe at 1.94 Å and 1 La at 2.33 Å"}, "lowest_mixture_of_other_formulas": [{"formula": "FeF3", "space_group": "R-3c", "share_of_atoms": 0.5, "formation_energy_eV_per_atom": -2.638, "structure_is_from": "the Materials Project"}, {"formula": "LaF3", "space_group": "P-3c1", "share_of_atoms": 0.5, "formation_energy_eV_per_atom": -4.524, "structure_is_from": "the Materials Project"}], "energy_above_that_mixture_meV_per_atom": 99}, "notes_on_the_results": {"notes": ["Through its 6 F, La shares corners with 6 Fe. Through its 6 F, Fe shares corners with 6 La.", "Occupations of the d shells' natural orbitals, out of 1 for each spin, with U = 2.5 eV on Fe: Fe, majority 0.99 × 5 and minority 0.20 × 2, 0.07 × 3."]}, "run_times": {"relaxation_and_ground_state": ["The learned potential PET-OMat, first guess at the structure, which DFT may not use (8 atoms): 11 s on 4 vCPUs (Intel Xeon).", "r²SCAN+U single point, 7 runs (spin-polarised): from 6 s (8 atoms, 4×4×4 k-mesh) to 16 s (16 atoms, 108 k-points) on 4 vCPUs (AMD EPYC), summing to 69 s.", "r²SCAN+U relaxation (8 atoms, 4×4×4 k-mesh, spin-polarised, 5 steps): 10 s on 4 vCPUs (AMD EPYC).", "r²SCAN+U single point (8 atoms, 4×4×4 k-mesh, light settings): 6 s on 4 vCPUs (AMD EPYC).", "r²SCAN+U single point with band energies, 2 runs (16 atoms, 108 k-points, spin-polarised): 11 s (bands at 40 k-points) and 12 s (bands at 20 k-points) on 16 vCPUs (AMD EPYC).", "Together these used 13 vCPU-minutes."]}}